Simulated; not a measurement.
{"formula": "Ba5(AsO4)3S", "space_group": "P2_1/m", "property": "band gap and magnetic moments under pressure", "method": {"name": "r²SCAN, from cells of slightly less and more volume with the shape and atoms relaxed, at 0 K", "program": "dft", "known_error": "In our tests of r²SCAN on nine mostly stiff crystals without moments, the gap's dE/d ln V was on average 1.0 eV from the measured one and its dE/dP 7 meV per GPa, though a soft crystal's error per GPa can be many times that, and those tests say nothing of a magnet's slopes."}, "notes": ["The remaining notes are on the crystal's structure and ground state.", "Where the moments lie on non-metals, the gap in r²SCAN can be far narrower than a hybrid functional's.", "r²SCAN can choose the wrong magnetic order, or give one to a crystal that really has none."], "caution": "The crystal's structure or ground state is in some doubt; see the notes after the results.", "structure": {"cell": {"a": 10.43, "b": 7.821, "c": 10.609, "beta": 119.07}, "sites": [["Ba", "2e", 0.0247, 0.25, 0.2625], ["Ba", "2e", 0.2499, 0.25, 0.9953], ["Ba", "2e", 0.7434, 0.25, 0.7518], ["Ba", "4f", 0.3314, 0.0015, 0.6669], ["As", "2e", 0.4113, 0.25, 0.3744], ["As", "2e", 0.6365, 0.25, 0.0321], ["As", "2e", 0.9629, 0.25, 0.5888], ["O", "2e", 0.1483, 0.25, 0.6664], ["O", "2e", 0.3367, 0.25, 0.485], ["O", "2e", 0.5202, 0.25, 0.8521], ["O", "2e", 0.5408, 0.25, 0.1239], ["O", "2e", 0.5971, 0.25, 0.4696], ["O", "2e", 0.8808, 0.25, 0.4055], ["O", "4f", 0.0985, 0.574, 0.3643], ["O", "4f", 0.2527, 0.5758, 0.9149], ["O", "4f", 0.361, 0.0753, 0.2667], ["S", "2a", 0, 0, 0]], "relaxed_in": "r²SCAN", "starting_structure": "a calculated one from the Materials Project"}, "values": {"gap_slope_with_pressure_meV_per_GPa": 28.7, "gap_slope_with_log_volume_eV": -1.67, "least_direct_gap_slope_with_log_volume_eV": -1.61, "log_moment_slope_with_log_volume": -0.08, "hydrostatic_bulk_modulus_GPa": 58.4}, "ground_state": {"method": "r²SCAN", "program": "dft", "energy_above_hull_meV_per_atom": 64, "band_gap_eV": 0.56, "magnetic_order": "ferromagnetic", "kind_of_order_is_decided_in_this_method": false}, "notes_on_the_results": {"notes": ["With 2% less and more volume (steps of 0.02 in ln V), and the shape and atoms relaxed, in the same magnetic order, the pressure changes by +1.24 and −1.10 GPa, which is a bulk modulus of 58.4 GPa. Each 1% of volume changes a by 0.40%, b by 0.17% and c by 0.43%, and the angles too.", "The r²SCAN gap changes by +35 meV when squeezed and by −32 meV when stretched, so dE/d ln V is −1.67 eV and dE/dP is 28.7 meV per GPa.", "The least direct gap changes by +34 meV when squeezed and by −31 meV when stretched, so its dE/d ln V is −1.61 eV and its dE/dP is 27.6 meV per GPa.", "The integral of the spin density's size, which is 0.05 μB per atom, changes by +0.15% when squeezed and by −0.18% when stretched, so d ln m/d ln V is −0.08. The net moment doesn't change.", "The remaining notes are on the crystal's structure and ground state.", "The crystal's relaxation began in space group P6_3/m with 42 atoms in the primitive cell, and didn't keep that symmetry.", "The magnetic order is undecided, since the lowest states are too close to rank with confidence."]}, "run_times": {"this_property": ["r²SCAN relaxation in a fixed cell, 7 runs (84 atoms, 24 k-points, spin-polarised): from 2.0 min (4 steps) to 18 min (6 steps) on 16 vCPUs, summing to 47 min.", "r²SCAN single point, 3 runs (42 atoms, spin-polarised): from 49 s (48 k-points) to 93 s (60 k-points) on 16 vCPUs (Intel Xeon), summing to 3.3 min.", "r²SCAN single point with band energies, 3 runs (42 atoms, bands at 42 k-points, spin-polarised): from 42 s (48 k-points) to 2.0 min (60 k-points) on 16 vCPUs, summing to 4.4 min.", "Together these used 15 vCPU-hours."]}}